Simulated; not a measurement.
{"formula": "LaCo6As4", "space_group": "P-6m2", "property": "a calculation that gave no result", "of": {"calculation": "magnetocrystalline anisotropy", "settings": {"functional": "r2SCAN", "self-consistent": false}}, "method": {"name": "magnetocrystalline anisotropy, for the crystal as relaxed in r²SCAN", "program": "dft"}, "notes": ["The remaining notes are on the crystal's structure and ground state.", "r²SCAN puts the magnetic metals Cr, Fe and Co too low in energy beside many of their compounds, so one that has been made can seem unstable, most of all where that element is among its competing phases.", "r²SCAN can give a metal moments that are too large, or that the real one lacks, and can choose the wrong order."], "caution": "The crystal's structure or ground state is in some doubt; see the notes after the results.", "structure": {"cell": {"a": 6.824, "c": 3.838}, "sites": [["La", "1a", 0, 0, 0], ["Co", "3j", 0.5375, 0.4625, 0], ["Co", "3k", 0.2086, 0.7914, 0.5], ["As", "1c", "1/3", "2/3", 0], ["As", "3k", 0.8097, 0.1903, 0.5]], "relaxed_in": "r²SCAN", "starting_structure": "a calculated one from the Alexandria database"}, "ground_state": {"method": "r²SCAN", "program": "dft", "energy_above_hull_meV_per_atom": 129, "magnetic_order": "antiferromagnetic"}, "notes_on_the_results": {"notes": ["The anisotropy is not settled, since the spins' response to spin–orbit coupling comes out unstable. An unstable response may be the method's fault, or the calculated collinear order may be no minimum.", "The remaining notes are on the crystal's structure and ground state.", "In its magnetic order, a distortion shifts atoms by up to 0.02 Å, which is averaged out in the structure that is given."]}, "run_times": {"this_calculation": ["r²SCAN single point with force-theorem magnetic anisotropy, stopped by an error, 3 runs (22 atoms, 162 k-points, spin-polarised): 6.2 to 13 min each on 16 vCPUs (Intel Xeon), summing to 26 min."]}}